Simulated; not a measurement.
{"formula": "La4Pt3Si", "space_group": "Pmm2", "property": "relaxed structure and formation energy", "method": {"name": "r²SCAN", "program": "our DFT code", "known_error": "On alloys and other crystals with few anions or none in our tests, it missed measured formation enthalpies by 0.05 eV per atom and volumes by 1.5% on average. Its competing phases and elements may have used one too. Put on one zero, their energies agreed within 0.13 meV per atom in nine of ten, but about one magnetic run in fifty ended in another state."}, "notes": ["A learned potential took the relaxation's first steps, and DFT finished it. No distortion of lower symmetry was looked for, except any that an order of spins or orbitals brings, so the crystal may be unstable against one.", "The values with spin–orbit coupling rest on a further run, with no atom moved. All the others leave it out. In our tests on six compounds, our DFT code and VASP differed by 0.01 eV per atom on average in the coupling's effect on the formation energy.", "The hull is built from a list of measured and predicted phases of these elements, in the same method. Most of those were relaxed by a learned potential and then loosely by DFT, which in a few left the potential's cell as it was.", "In our tests the cohesive energies of 22 transition metals missed by 0.4 eV per atom on average, and a compound carries its elements' errors in proportion.", "The states at the Fermi level are averaged over about 0.1 eV.", "A label such as La1 counts that element's sites, in the structure's order.", "The formation energy is relative to double hcp La, fcc Pt and diamond Si.", "Our list of phases has no other structure of this formula, so none was compared."], "values": {"formation_energy_eV_per_atom": -1.135, "energy_above_hull_meV_per_atom": 24, "cohesive_energy_eV_per_atom": 5.81, "band_gap_eV": 0.0, "states_at_fermi_level_per_eV_per_atom": 0.65, "unenhanced_sommerfeld_coefficient_mJ_per_K2_per_mol_of_atoms": 1.54, "density_g_per_cm3": 9.44, "volume_Å3_per_atom": 25.69, "magnetic_order": "none", "formation_energy_with_spin_orbit_eV_per_atom": -1.112, "band_gap_with_spin_orbit_eV": 0.0, "states_at_fermi_level_with_spin_orbit_per_eV_per_atom": 0.6, "dimensions_of_bonding": 3, "is_polar": true, "nearest_neighbours_Å": {"Pt–Si": 2.74, "Pt–Pt": 3.01, "La–Pt": 3.05}, "neighbours": {"La1": "3 Pt (1 at 3.06 and 2 at 3.18 Å), 4 Si at 3.11 Å and 6 La (2 at 3.82 and 4 at 3.98 Å)", "La2": "5 Pt (1 at 3.07 and 4 at 3.10 Å), 2 Si at 3.15 Å and 6 La (2 at 3.82 and 4 at 3.94 Å)", "La3": "7 Pt (4 at 3.06, 1 at 3.24 and 2 at 3.33 Å) and 6 La (2 at 3.76 and 4 at 3.94 Å)", "La4": "6 Pt (4 at 3.05 and 2 at 3.26 Å), 1 Si at 3.36 Å and 6 La (2 at 3.76 and 4 at 3.98 Å)", "Pt1 and Pt2": "2 Pt at 3.01 Å and 7 La at 3.05 to 3.33 Å", "Pt3": "2 Si at 2.74 Å (106° apart) and 7 La (4 at 3.10, 2 at 3.18 and 1 at 3.24 Å)", "Si": "2 Pt at 2.74 Å (106° apart) and 7 La (4 at 3.11, 2 at 3.15 and 1 at 3.36 Å)"}, "lowest_mixture_of_other_formulas": [{"formula": "LaPt", "space_group": "Cmcm", "share_of_atoms": 0.722, "formation_energy_eV_per_atom": -1.273, "structure_is_from": "the Materials Project"}, {"formula": "La4Si3", "space_group": "I-43d", "share_of_atoms": 0.194, "formation_energy_eV_per_atom": -0.762, "structure_is_by_analogy": true}, {"formula": "La2PtSi3", "space_group": "P6/mmm", "share_of_atoms": 0.083, "formation_energy_eV_per_atom": -1.102, "structure_is_from": "our own calculations"}], "energy_above_that_mixture_meV_per_atom": 24}, "structure": {"cell": {"a": 4.147, "b": 4.379, "c": 11.318}, "sites": [["La", "1a", 0, 0, 0], ["La", "1b", 0, 0.5, 0.2766], ["La", "1c", 0.5, 0, 0.5001], ["La", "1d", 0.5, 0.5, 0.7701], ["Pt", "1a", 0, 0, 0.7298], ["Pt", "1b", 0, 0.5, 0.5477], ["Pt", "1c", 0.5, 0, 0.2135], ["Si", "1d", 0.5, 0.5, 0.0672]], "relaxed_in": "r²SCAN", "before_relaxation": {"source": "a calculated one from the Alexandria database", "space_group": "Pmm2", "cell": {"a": 4.128, "b": 4.407, "c": 11.306}, "sites": [["La", "1a", 0, 0, 0], ["La", "1b", 0, 0.5, 0.2765], ["La", "1c", 0.5, 0, 0.5011], ["La", "1d", 0.5, 0.5, 0.7725], ["Pt", "1a", 0, 0, 0.7301], ["Pt", "1b", 0, 0.5, 0.5474], ["Pt", "1c", 0.5, 0, 0.2149], ["Si", "1d", 0.5, 0.5, 0.0662]]}}, "notes_on_the_results": {"notes": ["No lower state came from starting with parallel or opposed spins."]}, "run_times": {"relaxation_and_ground_state": ["The learned potential PET-MAD, first guess at the structure, which DFT may not use (8 atoms): 11 s on 4 vCPUs (Intel Xeon).", "Our DFT code, r²SCAN single point, 8 runs (8 atoms): from 14 s (192 k-points, light settings) to 50 s (168 k-points, spin-polarised, light settings) on 4 vCPUs (AMD EPYC), summing to 4.3 min.", "Our DFT code, r²SCAN single point, 4 runs (16 atoms, spin-polarised, light settings): from 24 s to 43 s (both of those: 96 k-points) on 16 vCPUs (AMD EPYC), summing to 2.2 min.", "Our DFT code, r²SCAN relaxation (8 atoms, 196 k-points, 6 steps): 21 s on 16 vCPUs (AMD EPYC).", "Our DFT code, r²SCAN single point with band energies (8 atoms, 240 k-points, bands at 207 k-points): 24 s on 16 vCPUs (AMD EPYC).", "Our DFT code, r²SCAN single point with density of states (8 atoms, 96 k-points, 768-point k-mesh for the density of states): 49 s on 4 vCPUs (AMD EPYC).", "Our DFT code, r²SCAN+SOC single point with density of states (8 atoms, 96 k-points, 768-point k-mesh for the density of states): 62 s on 16 vCPUs (AMD EPYC).", "Together these used 85 vCPU-minutes."]}}